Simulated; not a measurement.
{"formula": "Mg2Cd3Se5", "space_group": "I-4m2", "property": "point defect", "of": {"defect": "Cd on Mg's site"}, "method": {"name": "r²SCAN+rVV10 supercell at one k-point, searched from several starting structures in PBEsol, corrected for its size, and set against HSE06's band edges", "program": "VASP 6.6.1, with our DFT code for the band edges and the permittivity, and pydefect 0.10.1 for the correction"}, "notes": ["Charges from +2 to −2 were calculated, in a supercell of 50 atoms whose images lie 9.6 Å apart. There, at one mean-value k-point, away from Γ, VASP relaxed 16 defect structures with PBEsol, and then, with r²SCAN+rVV10, the best at each charge that the defect held. A relaxation stops, often at its first step in the second functional, once it is predicted to gain under 4 meV more in the first or 8 meV in the second, and that gain is counted. One that runs out of steps may have up to 50 meV left. The size correction (after Kumagai and Oba) uses a static permittivity of 8.2 to 8.4 by axis.", "An electron that might trap itself beside it wasn't sought. Only the nearest neighbours are listed, so longer bonds may be left out.", "The remaining notes are on the crystal's structure and ground state.", "The gap in r²SCAN+rVV10 is typically 20 to 30% too narrow, by our tests."], "values": {"host_band_gap_eV": 2.25, "stable_charges": [0], "transition_levels": [], "formation_energy_with_fermi_level_at_valence_band_top_eV": {"+2": 0.76, "0": -0.01}, "formation_energy_with_fermi_level_in_mid_gap_eV": -0.01, "growth_for_these_energies": {"favours_the_defect": "most", "chemical_potentials_from_elements_at_0_K_eV": {"Cd": 0.0, "Mg": -1.49}, "in_equilibrium_with": ["the phases into which the crystal would decompose, in its place", "solid CdSe from the Materials Project", "solid MgSe from the Materials Project"]}}, "structure": {"cell": {"a": 4.272, "c": 30.034}, "sites": [["Mg", "4e", 0, 0, 0.4008], ["Cd", "2a", 0, 0, 0], ["Cd", "4e", 0, 0, 0.1984], ["Se", "2c", 0, 0.5, 0.25], ["Se", "4f", 0, 0.5, 0.0518], ["Se", "4f", 0, 0.5, 0.6466]], "relaxed_in": "r²SCAN+rVV10", "starting_structure": "a calculated one, made by putting other elements into a structure from the Materials Project or the Crystallography Open Database and relaxing it with the learned potential PET-OMat"}, "ground_state": {"method": "r²SCAN+rVV10", "program": "our DFT code", "energy_above_hull_meV_per_atom": 12, "magnetic_order": "none"}, "notes_on_the_results": {"notes": ["Aligned by the mean electrostatic potential, HSE06's valence-band top lies 0.30 eV below r²SCAN+rVV10's, and its conduction-band bottom 0.19 eV above r²SCAN+rVV10's, whose gap is 1.77 eV with the supercell's settings. Unless it is said below, a deep level stays put while those edges move, so its depth changes by that edge's shift.", "The defect is neutral at every Fermi level, with no level in the gap. No positive state was found to be stable in the gap (though the crossing (+2/0) lies only 0.39 eV inside the valence band).", "At a charge of 0, it has 4 Se at 2.65 Å, where Mg had 4 Se at 2.57 Å.", "At a charge of +2 it or the atoms near it can rearrange, but the best such structure that was found misses being stable by 0.77 eV where it comes nearest: it has 4 Se at 2.53 to 2.79 Å, where Mg had 4 Se at 2.57 Å, and lies 0.7 Å off the site, and 2 Se atoms have moved 0.9 Å off their sites, and two Se have formed a bond of 2.45 Å.", "These energies put the crystal 12 meV per atom above its competing phases of other formulas, which is within the functional's error, so it is taken as level with them, which narrows the chemical potentials' range or fixes them.", "When neutral it costs about nothing, so it mixes freely with the host."], "on_the_method": {"known_error": "This sort of defect wasn't checked systematically, but donors' levels deeper than 0.1 eV were 0.4 eV from measured ones on average, and anion vacancies' 0.6 eV; formation energies were 0.5 eV off for Schottky and Frenkel pairs, nearly all in halides, and a like calculation of neutral oxygen vacancies was 0.8 eV off."}}, "run_times": {"this_property": ["Our DFT code, r²SCAN single point, 2 runs (10 atoms): 13 s (49 k-points) and 19 s (144 k-points) on 4 vCPUs (AMD EPYC).", "Our DFT code, r²SCAN single point with band energies, 2 runs (10 atoms, 49 k-points): 12 s (bands at 3 k-points) and 20 s (bands at 33 k-points) on 4 vCPUs (AMD EPYC).", "Our DFT code, HSE06 single point (10 atoms, 49 k-points): 53 s on 16 vCPUs (AMD EPYC).", "Our DFT code, r²SCAN single point with band energies (10 atoms, 81 k-points, bands at 4 k-points): 10 s on 4 vCPUs (Intel Xeon 6975P-C).", "Our DFT code, r²SCAN DFPT Γ-point phonons, permittivity and Born charges with their ground state (10 atoms, 81 k-points, further k-points of its own for the field's response): 3.2 min on 4 vCPUs (Intel Xeon 6975P-C).", "pydefect, finite-size charge corrections, 15 runs: 2 to 4 s each on 4 vCPUs (AMD EPYC), summing to 37 s.", "Its runs, timed or not, include those on the perfect crystal, and any on an element, but not those behind its hull of competing phases."]}}